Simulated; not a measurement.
{"material": "amorphous Bi₅₃Pb₃₃Ta₁₄ oxide", "nominal_atomic_percent": {"Bi": 21.41, "O": 59.6, "Pb": 13.33, "Ta": 5.66}, "how_its_cells_were_made": "The learned potential PET-MAD-S 1.6 cooled 6 melts of about 102 atoms (starting temperature 4000 to 4500 K) at 89 to 99 K/ps, with its pressure corrected to DFT's, to 45% of their starting temperature, and then to 300 K in a few ps. VASP, in r²SCAN+rVV10 without spin, then relaxed each glass's atoms and volume at 0 K. Springs kept the hot anions from pairing. So fast a quench leaves more disorder than a real glass has, and the composition may really crystallise or unmix.", "cell": "Number 5 of 6. One cell's values scatter about the glass's.", "atoms_in_the_cell": {"Bi": 22, "O": 62, "Pb": 14, "Ta": 6}, "structure": {"method": "A learned potential's quench, last relaxed in r²SCAN+rVV10 by our DFT code.", "cubic_cell_side_angstrom": 12.31, "positions_angstrom": {"Bi": [[0.07, 4.72, 1.75], [9.33, 12.23, 2.87], [6.85, 0.94, 11.76], [0.55, 6.21, 5.16], [3.16, 4.08, 3.68], [5.06, 12.29, 8.26], [2.06, 1.25, 9.97], [9.23, 9.23, 5.62], [0.91, 1.41, 3.0], [1.83, 4.81, 10.33], [11.93, 10.75, 8.78], [4.43, 10.31, 11.41], [7.34, 9.41, 0.85], [7.26, 2.66, 2.61], [6.36, 11.08, 4.37], [11.4, 7.43, 11.62], [11.25, 5.37, 8.12], [11.79, 11.79, 5.53], [7.17, 2.1, 6.17], [3.67, 5.49, 7.25], [2.64, 7.33, 1.06], [10.21, 3.4, 4.81]], "O": [[4.52, 6.33, 0.26], [7.76, 8.65, 8.88], [11.1, 5.03, 3.44], [2.99, 2.22, 2.29], [8.24, 10.92, 11.86], [2.45, 5.27, 5.51], [5.45, 10.59, 0.96], [3.9, 2.63, 5.32], [7.11, 6.08, 11.96], [5.83, 8.91, 11.06], [9.85, 8.8, 0.16], [9.31, 2.49, 3.13], [11.56, 1.27, 4.54], [2.24, 1.23, 12.0], [1.44, 6.11, 12.2], [1.63, 5.78, 2.64], [4.67, 0.19, 3.71], [1.33, 11.59, 9.99], [7.76, 4.58, 1.65], [10.9, 6.09, 0.98], [2.14, 4.25, 8.17], [2.84, 9.05, 11.87], [10.2, 11.36, 9.9], [8.08, 10.45, 2.56], [7.62, 0.51, 4.01], [5.53, 0.09, 6.02], [0.23, 5.99, 9.77], [0.03, 10.91, 3.34], [4.16, 1.08, 9.83], [6.52, 6.49, 7.81], [10.97, 11.6, 0.59], [7.18, 4.06, 7.11], [0.26, 6.95, 7.22], [1.67, 8.56, 4.1], [6.37, 7.17, 2.39], [5.11, 4.3, 1.96], [8.45, 4.94, 4.8], [4.56, 9.5, 5.16], [5.24, 1.38, 0.76], [5.52, 5.29, 5.25], [7.97, 5.14, 9.54], [3.15, 7.61, 7.07], [11.59, 0.34, 7.72], [0.54, 8.64, 1.3], [6.82, 7.6, 5.4], [9.2, 1.97, 6.6], [7.08, 2.94, 11.12], [10.07, 9.94, 7.42], [2.03, 0.42, 4.54], [9.88, 7.03, 9.92], [9.89, 11.16, 4.84], [9.02, 6.62, 7.03], [3.26, 0.37, 7.14], [11.07, 8.17, 3.77], [11.84, 9.71, 10.94], [3.07, 6.31, 9.57], [12.0, 4.55, 6.19], [11.79, 3.24, 8.58], [8.03, 1.33, 1.11], [7.48, 10.27, 6.26], [1.09, 3.3, 3.85], [6.47, 1.58, 8.15]], "Pb": [[0.99, 2.79, 6.9], [8.71, 4.49, 11.63], [3.77, 2.98, 0.32], [9.46, 6.48, 2.78], [5.38, 6.83, 10.5], [1.61, 7.88, 8.79], [1.06, 10.84, 12.26], [4.89, 7.35, 4.16], [10.11, 1.76, 8.67], [5.84, 8.72, 7.2], [6.13, 3.77, 9.18], [2.58, 9.53, 5.93], [8.3, 10.8, 8.52], [3.78, 12.28, 1.73]], "Ta": [[0.2, 9.1, 3.08], [8.38, 6.86, 8.77], [10.13, 10.54, 11.72], [3.74, 0.82, 5.31], [7.18, 5.7, 6.02], [6.14, 5.72, 1.27]]}}, "density": {"method": "The volume that VASP's r²SCAN+rVV10 gave after the learned potential's quench.", "known_error": "It was 4% from the measured density (root mean square) in 45 oxide glasses and dense films.", "g_per_cm3": 8.52}, "thermal_conductivity": {"method": "Calculated by the harmonic theory of Allen and Feldman, in r²SCAN+rVV10 without spin, by our plane-wave PAW DFT code. That relaxed the cell's atoms again at its volume, to 0.003 eV/Å, and found its force constants by perturbation theory, at 500 eV and Γ. They were interpolated to 4×4×4 wavevectors, with the long-ranged forces of the Born charges. A mode's diffusivity sums its couplings to the others by the heat flux, and we gave that sum's delta function a Gaussian's standard deviation of 0.66 meV, which is four spacings of the lower half of the modes. The modes have Bose–Einstein statistics, and the structure is frozen at every temperature. Anharmonicity, the long free paths of sound waves, any electrons' heat and a film's interfaces are left out.", "known_error": "It usually reads low, and it failed its check on films. For about 55 bulk oxide glasses at room temperature, it gave a median 0.8 of the measured value, and 0.65 to 1.1 for eight in ten. About a quarter of those were measured as diffusivities, which we multiplied by our own heat capacities. For 19 oxide and nitride films the median was 0.8 too, but that range was 0.5 to 1.6, and it predicted the changes between one laboratory's films no better than assuming none. In–Zn and In–Ga–Zn oxides read 0.45 to 0.75, and no oxide of Hf or Zr could be checked. Other temperatures are nearly unchecked, and the cold values can be much lower still, as Si₃N₄'s was at 100 K.", "at_300_k_w_per_m_k": 0.447, "along_x_y_and_z_at_300_k_w_per_m_k": [0.438, 0.42, 0.484], "by_temperature_w_per_m_k": {"100 K": 0.259, "150 K": 0.333, "200 K": 0.386, "250 K": 0.423, "300 K": 0.447, "400 K": 0.477, "500 K": 0.493, "600 K": 0.502}}, "dielectric_response": {"method": "Perturbation theory in r²SCAN+rVV10 by our DFT code, on a shifted 2×2×2 mesh, with the ions' part from the harmonic modes at Γ. One soft mode can dominate that part in a cell.", "known_error": "These weren't themselves checked against measurements. In 356 oxide cells both constants were a median 2% above those of a method in VASP, whose static constant erred by about 25% against measured oxides. That one was 1.6 to 1.8 times too high for five of nine films with much La or Zr, and only 0.4 to 0.6 of the four highest measured constants, those of Nb₂O₅, SrTa₂O₆, LaLuO₃ and a bismuth borate.", "electronic_dielectric_constant": 5.17, "static_dielectric_constant": 27.7, "mean_born_charges_e": {"Bi": 3.97, "O": -2.58, "Pb": 2.95, "Ta": 5.21}}, "run_times": ["r²SCAN+rVV10 relaxation, perturbation theory with a field and Allen–Feldman sums in our DFT code (104 atoms): 1,027 s on 16 vCPUs (AMD EPYC)."]}